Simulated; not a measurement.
{"series": "MoOF3* → MoF3* + O*, on the clean faces of conductors", "what_changes": "the face", "about": "These values are gathered from the members' own records, and the series may have further members that aren't given here. A pair of members is compared in the methods that have both. The methods disagree on it if two put it in opposite orders, each by more than any stated margin, and it's otherwise too close to tell if one is within that margin. Signs are counted likewise. A percentage is null where the mean size is within the margin. Agreement between methods doesn't show that they're right.", "quantities": [{"quantity": "the reaction's energy, in eV", "methods_and_checks": ["Plane-wave PAW DFT. rev-vdW-DF2 made the structures and vibrations, from starts that learned potentials proposed, and r²SCAN+rVV10, optB88-vdW and RPBE are single points on those structures. optB88-vdW is close kin to rev-vdW-DF2, so their agreement shows little, and RPBE has no dispersion, so it binds large fragments too weakly. A star marks what is adsorbed. Each fragment is alone in its cell on a clean face, where a film that grows is crowded and rough. Energies are electronic, with no zero-point energy unless they say so. Against 9 binding energies of H, O and small molecules on Ru, Rh and Ir, derived from measurements, the mean absolute error was 0.33 eV (29% of the mean size) in rev-vdW-DF2, 0.49 (43%) in r²SCAN+rVV10, 0.33 (29%) in optB88-vdW and 0.29 (25%) in RPBE. In rev-vdW-DF2, all of them were too strong. RPBE's error is mostly that of NH₃ and two alkanes, which it binds too weakly or not at all. In rev-vdW-DF2, 7 differences between them of over 0.2 eV (0.61 on average) were 25% off, and 100% had the right sign. So rev-vdW-DF2 missed our pass mark (0.2 eV and 25%, with differences under 50% off and 85% right in sign). Trends between faces are barely tested. No measured case had a halogen, a precursor or a large ligand, or was on Mo or a compound. In all 26 whole reactions that were checked against tabulated enthalpies (of metal halides, carbonyls and RuO₄), all four methods put the way from the gaseous precursor to the film too far uphill, by a mean 1.6 to 1.9 eV a molecule (47% to 57% of the mean size). Their spread doesn't show this error, and how it's shared among the steps is unknown."], "members": [{"member": "Mo(110)", "rev-vdW-DF2": -0.43, "r²SCAN+rVV10": -0.48, "optB88-vdW": -0.42, "RPBE": -0.37}, {"member": "Mo(111)", "rev-vdW-DF2": -0.4, "r²SCAN+rVV10": -0.33, "optB88-vdW": -0.37, "RPBE": -0.46}, {"member": "Mo(321)", "rev-vdW-DF2": -0.24, "r²SCAN+rVV10": -0.25, "optB88-vdW": -0.23, "RPBE": -0.45}], "agreement": {"margin": 0.05, "all methods but RPBE": {"on_each_member's_sign": {"agree": 3, "disagree": 0}, "on_each_pair's_order": {"agree": 2, "disagree": 0, "too_close_to_tell": 1}}, "all methods": {"on_each_member's_sign": {"agree": 3, "disagree": 0}, "on_each_pair's_order": {"agree": 0, "disagree": 2, "too_close_to_tell": 1}}, "r²SCAN+rVV10 against rev-vdW-DF2": {"on_each_member's_sign": {"agree": 3, "disagree": 0}, "on_each_pair's_order": {"agree": 2, "disagree": 0, "too_close_to_tell": 1}, "mean_difference": 0.00333, "mean_absolute_difference_as_percent_of_the_mean_size": 12.1, "mean_absolute_difference_in_changes_between_members_as_percent_of_their_mean_size": 63.2}, "optB88-vdW against rev-vdW-DF2": {"on_each_member's_sign": {"agree": 3, "disagree": 0}, "on_each_pair's_order": {"agree": 2, "disagree": 0, "too_close_to_tell": 1}, "mean_difference": 0.0167, "mean_absolute_difference_as_percent_of_the_mean_size": 4.7, "mean_absolute_difference_in_changes_between_members_as_percent_of_their_mean_size": 10.5}, "RPBE against rev-vdW-DF2": {"on_each_member's_sign": {"agree": 3, "disagree": 0}, "on_each_pair's_order": {"agree": 0, "disagree": 1, "too_close_to_tell": 2}, "mean_difference": -0.07, "mean_absolute_difference_as_percent_of_the_mean_size": 30.8, "mean_absolute_difference_in_changes_between_members_as_percent_of_their_mean_size": 142.1}}}, {"quantity": "the barrier, as the rise from the reactants to the highest of them, the top and the products, in eV", "methods_and_checks": ["Plane-wave PAW DFT. rev-vdW-DF2 made the structures and vibrations, from starts that learned potentials proposed, and r²SCAN+rVV10, optB88-vdW and RPBE are single points on those structures. optB88-vdW is close kin to rev-vdW-DF2, so their agreement shows little, and RPBE has no dispersion, so it binds large fragments too weakly. A star marks what is adsorbed. Each fragment is alone in its cell on a clean face, where a film that grows is crowded and rough. Energies are electronic, with no zero-point energy unless they say so. Against 15 barriers of small molecules on Ru, Rh, Ir and NiAl, derived from measurements (three are those of functionals that match molecular beams, one of them RPBE), the mean absolute error was 0.41 eV (46% of the mean size) in rev-vdW-DF2, 0.50 (55%) in r²SCAN+rVV10, 0.35 (39%) in optB88-vdW and 0.16 (18%) in RPBE. On average rev-vdW-DF2 put the 7 from the gas 0.56 eV (77%) too low, the 5 splittings on the surface 0.29 eV (31%) too low and the 3 recombinations 0.28 eV (22%) too high. In rev-vdW-DF2, 29 differences between them of over 0.2 eV (0.87 on average) were 58% off, and 86% had the right sign. So rev-vdW-DF2 missed our pass mark (0.2 eV and 25%, with differences under 50% off and 85% right in sign). RPBE met it. Trends between faces are barely tested. No measured case had a halogen, a precursor or a large ligand, or was on Mo or a silicide. In all 26 whole reactions that were checked against tabulated enthalpies (of metal halides, carbonyls and RuO₄), all four methods put the way from the gaseous precursor to the film too far uphill, by a mean 1.6 to 1.9 eV a molecule (47% to 57% of the mean size). Their spread doesn't show this error, and how it's shared among the steps is unknown."], "members": [{"member": "Mo(110)", "note": "On a rigid slab the saddle has no imaginary mode, so its lowest one is left out of the rates. ", "rev-vdW-DF2": 0.38, "r²SCAN+rVV10": 0.34, "optB88-vdW": 0.37, "RPBE": 0.45}, {"member": "Mo(111)", "rev-vdW-DF2": 0.69, "r²SCAN+rVV10": 0.82, "optB88-vdW": 0.69, "RPBE": 0.54}, {"member": "Mo(321)", "rev-vdW-DF2": 0.66, "r²SCAN+rVV10": 0.68, "optB88-vdW": 0.62, "RPBE": 0.42}], "agreement": {"margin": 0.05, "all methods but RPBE": {"on_each_member's_sign": {"agree": 3, "disagree": 0}, "on_each_pair's_order": {"agree": 2, "disagree": 0, "too_close_to_tell": 1}}, "all methods": {"on_each_member's_sign": {"agree": 3, "disagree": 0}, "on_each_pair's_order": {"agree": 1, "disagree": 0, "too_close_to_tell": 2}}, "r²SCAN+rVV10 against rev-vdW-DF2": {"on_each_member's_sign": {"agree": 3, "disagree": 0}, "on_each_pair's_order": {"agree": 2, "disagree": 0, "too_close_to_tell": 1}, "mean_difference": 0.0367, "mean_absolute_difference_as_percent_of_the_mean_size": 11.0, "mean_absolute_difference_in_changes_between_members_as_percent_of_their_mean_size": 54.8}, "optB88-vdW against rev-vdW-DF2": {"on_each_member's_sign": {"agree": 3, "disagree": 0}, "on_each_pair's_order": {"agree": 2, "disagree": 0, "too_close_to_tell": 1}, "mean_difference": -0.0167, "mean_absolute_difference_as_percent_of_the_mean_size": 2.9, "mean_absolute_difference_in_changes_between_members_as_percent_of_their_mean_size": 12.9}, "RPBE against rev-vdW-DF2": {"on_each_member's_sign": {"agree": 3, "disagree": 0}, "on_each_pair's_order": {"agree": 1, "disagree": 0, "too_close_to_tell": 2}, "mean_difference": -0.107, "mean_absolute_difference_as_percent_of_the_mean_size": 26.6, "mean_absolute_difference_in_changes_between_members_as_percent_of_their_mean_size": 100.0}}}]}